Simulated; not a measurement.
{"formula": "Cs2Zn3ScF12", "space_group": "R-3m", "property": "Bader charges", "method": {"name": "r²SCAN, with Bader's analysis of the density", "program": "our DFT code", "known_error": "In our tests on over 100 crystals, our DFT code's and VASP's mean charges of an element differed by 0.01 e in the median, and by about 0.3 e at most, in perchlorates, where our DFT code's match a calculation with all the electrons."}, "notes": ["Sites are numbered by element in the order of the structure's list, and are given only where an element's atoms differ by 0.05 e or more.", "A Bader charge is not an oxidation state: in a salt it's usually smaller, and in an alloy it also counts how the atoms share the space.", "Our own script averages the atoms' charges, and gives any maximum of the density on a bond between two like atoms of a non-metal or metalloid to those atoms.", "Electrons between the atoms, as in an electride, count as an atom's unless the density has a maximum there."], "caution": "The crystal's structure or ground state is in some doubt; see the notes after the results.", "structure": {"cell": {"a": 7.285, "c": 18.686}, "sites": [["Cs", "6c", 0, 0, 0.3816], ["Zn", "9d", 0.5, 0, 0.5], ["Sc", "3a", 0, 0, 0], ["F", "18h", 0.1291, 0.8709, 0.184], ["F", "18h", 0.1332, 0.8668, 0.9405]], "relaxed_in": "r²SCAN", "starting_structure": "a calculated one from the Alexandria database"}, "values": {"mean_charges_e": {"Cs": 0.95, "Zn": 1.63, "Sc": 2.25, "F": -0.75}, "charges_of_unlike_sites_e": {"F1": -0.72, "F2": -0.79}, "mean_basin_volumes_Å3": {"Cs": 38.4, "Zn": 7.8, "Sc": 8.1, "F": 14.8}}, "ground_state": {"method": "r²SCAN", "program": "our DFT code", "energy_above_hull_meV_per_atom": 0, "magnetic_order": "none"}, "notes_on_the_results": {"notes": ["The remaining notes are on the crystal's structure and ground state.", "The ground state's Fermi level lies about 0.4 eV below a gap of about 5.7 eV, with 1 hole between them for every 18 atoms.", "By the formula's charges, its anions' p bands have holes, which r²SCAN tends to spread too far. A real crystal would probably trap those, on single anions or between two, and so have a gap."]}, "run_times": {"this_property": ["Our DFT code, r²SCAN single point with Bader charges (18 atoms, 7×7×7 k-mesh, spin-polarised): 47 s on 16 vCPUs (Intel Xeon)."]}}